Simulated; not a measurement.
{"formula": "PdZnIn", "space_group": "Cmcm", "property": "electric field gradients and quadrupole couplings", "method": {"name": "r²SCAN", "program": "our DFT code", "known_error": "In our tests on 74 crystals, 83 quadrupole couplings of various elements lay typically 10% from the measured ones, and within 25% four times in five, though small ones can be far off."}, "notes": ["The gradients are for atoms at rest. Vzz is the tensor's principal value of largest size. A coupling is the size of eQVzz/h, for the isotope's tabulated quadrupole moment Q (Stone, IAEA, INDC(NDS)-0833, 2021).", "Spin–orbit coupling is left out, which can move the gradients at and beside In. In our tests it moved some heavy elements' by next to nothing, and Bi's in Bi₂Se₃ by over half.", "The gradient at Pd is what is left of large parts that cancel. In our repeats of gradients over 0.3 × 10²¹ V/m² that passed our other checks, our DFT code's and VASP's sizes differed by over a quarter at 3 of 36 sites of Pd and 12 of 55 of Pt."], "caution": "Some of these results are doubtful; see the notes after them.", "structure": {"cell": {"a": 4.133, "b": 9.524, "c": 5.259}, "sites": [["Pd", "4c", 0, 0.4147, 0.25], ["Zn", "4a", 0, 0, 0], ["In", "4c", 0, 0.7098, 0.25]], "relaxed_in": "r²SCAN", "starting_structure": "a calculated one from the Alexandria database"}, "values": {"sites": {"Pd": {"Vzz_1e21_V_per_m2": -2.16, "asymmetry": 0.11, "isotope": "105Pd", "quadrupole_coupling_size_MHz": 34.4, "highest_NQR_line_MHz": 10.3}, "Zn": {"Vzz_1e21_V_per_m2": 8.48, "asymmetry": 0.32, "isotope": "67Zn", "quadrupole_coupling_size_MHz": 25.0, "highest_NQR_line_MHz": 7.36}, "In": {"Vzz_1e21_V_per_m2": -7.34, "asymmetry": 0.51, "Vzz_axis": "along b (towards a neighbouring Pd)", "isotope": "115In", "quadrupole_coupling_size_MHz": 137, "highest_NQR_line_MHz": 22.4}}}, "ground_state": {"method": "r²SCAN", "program": "our DFT code", "energy_above_hull_meV_per_atom": 28, "magnetic_order": "none"}, "notes_on_the_results": {"notes": ["By Löwdin's projections, In's p orbital along the axis of Vzz holds 0.95 electrons, and the two across it 0.74 each on average. These counts move charge from anions to cations, so they compare only between sites with like neighbours, and to about 0.03 electron. In our tests such counts followed large changes of a gradient, but not always those of about 10%.", "At Pd and Zn, a coarser mesh of k-points may change the gradient by up to a quarter, or by 0.04 × 10²¹ V/m² where it is small."]}, "run_times": {"this_property": ["Our DFT code, r²SCAN single point with electric field gradients (6 atoms, 3,960 k-points): 17 s on 16 vCPUs (AMD EPYC).", "Our DFT code, r²SCAN single point with electric field gradients (6 atoms, 1,764 k-points): 38 s on 4 vCPUs (AMD EPYC).", "Our DFT code, r²SCAN single point (6 atoms, 960 k-points): 24 s on 4 vCPUs (AMD EPYC).", "Together these used 8.7 vCPU-minutes."]}}